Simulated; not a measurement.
{"formula": "NiInO3", "space_group": "Pnma", "property": "a calculation that gave no result", "of": {"calculation": "magnetocrystalline anisotropy", "settings": {"functional": "r2SCAN", "self-consistent": false}}, "method": {"name": "magnetocrystalline anisotropy, for the crystal as relaxed in r²SCAN+U (U = 2.4 eV on Ni)", "program": "dft"}, "notes": ["The remaining notes are on the crystal's structure and ground state.", "r²SCAN+U can choose the wrong magnetic order, or give one to a crystal that really has none."], "caution": "The crystal's structure or ground state is in some doubt; see the notes after the results.", "structure": {"cell": {"a": 5.315, "b": 7.514, "c": 5.09}, "sites": [["Ni", "4a", 0, 0, 0], ["In", "4c", 0.0649, 0.25, 0.4771], ["O", "4c", 0.4488, 0.25, 0.6222], ["O", "8d", 0.199, 0.5655, 0.6976]], "relaxed_in": "r²SCAN+U (U = 2.4 eV on Ni)", "starting_structure": "a calculated one from the Alexandria database"}, "ground_state": {"method": "r²SCAN+U", "program": "dft", "energy_above_hull_meV_per_atom": 68, "magnetic_order": "ferromagnetic"}, "notes_on_the_results": {"notes": ["The anisotropy is not settled, since the spins' response to spin–orbit coupling could not be solved.", "The remaining notes are on the crystal's structure and ground state.", "The crystal comes out as a metal with its U, which suits insulators: a U favours moments, and an order of charges or orbitals that would open a gap can be missed."]}, "run_times": {"this_calculation": ["r²SCAN single point with force-theorem magnetic anisotropy, stopped by an error (20 atoms, 192 k-points, spin-polarised): 67 s on 16 vCPUs (AMD EPYC)."]}}